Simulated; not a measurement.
{"formula": "CuAl", "space_group": "P4/mmm", "property": "optical response and colour of a metal", "method": {"name": "r²SCAN", "program": "dft", "known_error": "In our tests on 21 metals, its reflectance near 633 nm missed the measured one by 4 percentage points in the median, but by 19 to 28 in copper, TiN and AuAl₂, and in an earlier test by 38 in VN."}, "notes": ["The spectrum is that of independent particles, without local fields or spin–orbit coupling. The free electrons' damping isn't calculated, but taken as 0.1 eV. The transitions between bands are smeared by 0.1 eV, and their lifetimes, which would smooth peaks and dips, are left out.", "A reflectance is a flat surface's at normal incidence, and the colour is that of its mirror reflection in daylight. They and ε are means over polarisations. The film is free-standing and has that mean ε, and the sunlight is AM1.5G. The sphere is far smaller than the wavelength, and a value for a range is a mean over photon energy.", "r²SCAN puts the filled d bands of Cu too high, so any transitions from them begin too low, in a true metal by some tenths of an eV.", "The lowest plasmon is taken as the first energy at which ε₁ rises through zero with an ε₂ under 2, or under 5 if that zero is sharp. The strongest peak of energy loss can lie far higher. Over 8 eV ε₁ often grazes zero, so the plasmon can be many eV wide, and another zero could have counted. Its energy hasn't been tested against measurement."], "caution": "The crystal's structure or ground state is in some doubt; see the notes after the results.", "structure": {"cell": {"a": 2.875, "c": 3.136}, "sites": [["Cu", "1a", 0, 0, 0], ["Al", "1d", 0.5, 0.5, 0.5]], "relaxed_in": "r²SCAN", "starting_structure": "a calculated one from the Alexandria database"}, "values": {"unscreened_plasma_energy_of_free_electrons_eV": 7.58, "least_unscreened_plasma_energy_over_polarisations_eV": 7.15, "polarisation_of_plasmon_and_onset": "along c", "lowest_plasmon_eV": 16.88, "interband_onset_eV": null, "reflectance_percent": {"450 nm": 75, "550 nm": 75, "633 nm": 76, "650 nm": 76}, "permittivity_at_633_nm": {"ε1": -25, "ε2": 30}, "interband_ε2": {"0.5 eV": 33, "0.75 eV": 56, "1 eV": 56, "1.25 eV": 52, "1.5 eV": 45, "2 eV": 27, "3 eV": 12, "5 eV": 5.2}, "plasmonic_quality_−ε1/ε2_at_633_nm": 0.86, "colour_CIELAB": {"L*": 90, "a*": 1, "b*": 0, "C*": 1}, "sunlight_absorbed_by_an_opaque_piece_percent": 23, "daylight_through_a_10_nm_film_percent": 14, "width_of_hyperbolic_range_eV": 0.0, "absorption_of_a_small_sphere_in_water_um2_per_um3": {"400 to 700 nm": 8.3, "700 to 1350 nm": 2.5}, "mean_interband_ε2_from_800_to_2500_nm": 51}, "ground_state": {"method": "r²SCAN", "program": "dft", "energy_above_hull_meV_per_atom": 69, "magnetic_order": "none"}, "notes_on_the_results": {"notes": ["The free electrons' plasma energy is 7.58 eV (7.1 across c and 8.4 along c). The plasmon is given for light polarised along c, where the crystal conducts best. With the transitions between bands, the lowest plasmon lies at 16.88 eV, where that polarisation's ε₁ rises through zero and ε₂, with the free electrons' part, is 0.51.", "Up to 8 eV, the mean ε₂ of the transitions between bands has local peaks of 63 at 0.9 eV and 5.9 at 5.6 eV. For light polarised along c, the ε₂ of the transitions between bands is already over 1 at 0.3 eV, the lowest energy that is looked at, so no onset is given. A clear window, in which it stays under 1 just above the plasmon, is looked for only where the plasmon lies under 5 eV.", "At 633 nm, by axis, ε is −18 + 31i across c and −39 + 27i along c. Depending on the polarisation, it reflects 72% across c and 84% along c, a contrast of 12 points.", "The absorption of a small sphere of it in water has no strong, clear peak between 0.5 and 5 eV, but rises to 99 μm² per μm³ by 5 eV. The sphere's plasmon needs ε₁ near −3.5 and a small ε₂.", "The remaining notes are on the crystal's structure and ground state.", "The crystal's relaxation moved far from the starting structure.", "The crystal lies 69 meV per atom above another structure of this formula, a measured one (COD 9017528) in space group C2/m."]}, "run_times": {"this_property": ["r²SCAN single point with independent-particle optics (2 atoms, 2,178 k-points, 10 empty bands): 2.7 min on 4 vCPUs (AMD EPYC)."]}}